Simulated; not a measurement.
{"formula": "Ba2Sr2Pt3", "space_group": "C2/m", "property": "electric field gradients and quadrupole couplings", "method": {"name": "r²SCAN", "program": "dft", "known_error": "These runs use's own PAW data, which differ from the ground state's."}, "notes": ["The gradients are for atoms at rest. Vzz is the tensor's principal value of largest size. A coupling is the size of eQVzz/h, for the isotope's tabulated quadrupole moment Q (Stone, IAEA, INDC(NDS)-0833, 2021). A site's number counts its element's sites in the structure's order.", "Spin–orbit coupling is left out, which can move the gradients at and beside Pt. In our tests it moved some heavy elements' by next to nothing, and Bi's in Bi₂Se₃ by over half."], "caution": "Some of these results are doubtful; see the notes after them.", "structure": {"cell": {"a": 15.996, "b": 4.872, "c": 5.897, "beta": 105.29}, "sites": [["Ba", "4i", 0.3609, 0, 0.9256], ["Sr", "4i", 0.114, 0, 0.5511], ["Pt", "2a", 0, 0, 0], ["Pt", "4i", 0.2702, 0, 0.3561]], "relaxed_in": "r²SCAN", "starting_structure": "a calculated one from the Alexandria database"}, "values": {"sites": {"Ba": {"Vzz_1e21_V_per_m2": -2.21, "asymmetry": 0.92, "isotope": "137Ba", "quadrupole_coupling_size_MHz": 12.6, "highest_NQR_line_MHz": 7.15}, "Sr": {"Vzz_1e21_V_per_m2": 2.42, "asymmetry": 0.36, "isotope": "87Sr", "quadrupole_coupling_size_MHz": 17.8, "highest_NQR_line_MHz": 2.94}, "Pt1": {"Vzz_1e21_V_per_m2": -15.0, "asymmetry": 0.1, "Vzz_axis": "at 83° to its shortest bond (to Ba)"}, "Pt2": {"Vzz_1e21_V_per_m2": 10.2, "asymmetry": 0.49, "Vzz_axis": "at 48° to its shortest bond (to Sr)"}}}, "ground_state": {"method": "r²SCAN", "program": "dft", "energy_above_hull_meV_per_atom": 84, "magnetic_order": "none"}, "notes_on_the_results": {"notes": ["By Löwdin's projections in the DFT code, Pt1's d orbitals hold 9.26 electrons, and dxy + dx²−y² − (dxz + dyz)/2 − dz² is 0.00, with z along the axis of Vzz; Pt2's d orbitals hold 9.22 electrons, and dxy + dx²−y² − (dxz + dyz)/2 − dz² is −0.01, with z along the axis of Vzz. These counts move charge from anions to cations, so they compare only between sites with like neighbours, and to about 0.03 electron. A positive imbalance makes Vzz more positive, but uneven p orbitals, which aren't counted, often outweigh it.", "The gradient at Pt1 and Pt2 is what is left of large parts that cancel.", "At Ba and Sr, a coarser mesh of k-points may change the gradient by up to a quarter, or by 0.04 × 10²¹ V/m² where it is small.", "We haven't compared a gradient at Pt1 and Pt2 with measurement, so the known error doesn't cover it.", "Where the asymmetry is near 1, Vzz's sign and axis say little."]}, "run_times": {"this_property": ["r²SCAN single point with electric field gradients (7 atoms, 1,920 k-points): 68 s on 16 vCPUs (Intel Xeon).", "r²SCAN single point with electric field gradients on a coarser k-mesh as a check (7 atoms, 960 k-points): 55 s on 4 vCPUs (Intel Xeon).", "r²SCAN single point (7 atoms, 392 k-points): 18 s on 16 vCPUs (Intel Xeon).", "Together these used 27 vCPU-minutes."]}}